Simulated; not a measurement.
{"title": "Co-reactant's ligand exchange, on hydroxylated monoclinic HfO₂(-111), with 2.3 terminal OH and 2.3 bridging OH per nm²: first TiCl₄ binds at O–H and loses Cl as HCl; and in this step H₂O replaces the grafted group's Cl with OH, releasing HCl", "sort": "co-reactant's ligand exchange", "process": "Steps of this sort occur in a co-reactant's half-cycle of atomic layer deposition. These molecules and this surface are one of many combinations that were calculated for comparison, and need not be a working process.", "equation": "O–TiCl₃* + H₂O → O–TiCl₂(OH)* + HCl", "notation": "A star marks what is bound to the surface. The atoms before a grafted atom count the surface's hydrogens that its ligands have taken, and it may be bonded to more.", "surface": "hydroxylated monoclinic HfO₂(-111), with 2.3 terminal OH and 2.3 bridging OH per nm², carrying the product of O–H* + TiCl₄ → O–TiCl₃* + HCl. Its Ti atom is bonded to two O of the face's own", "molecules": ["TiCl₄, titanium tetrachloride", "H₂O, water", "HCl, hydrogen chloride"], "series": [{"series": "on several surfaces: first TiCl₄ binds at X–H and loses Cl as HCl; and in this step H₂O replaces the grafted group's Cl with OH, releasing HCl", "what_changes": "the surface", "here": "hydroxylated monoclinic HfO₂(-111), with 2.3 terminal OH and 2.3 bridging OH per nm²"}, {"series": "on hydroxylated monoclinic HfO₂(-111), with 2.3 terminal OH and 2.3 bridging OH per nm²: first MCl₄ binds at O–H and loses Cl as HCl; and in this step H₂O replaces the grafted group's Cl with OH, releasing HCl", "what_changes": "the central atom M", "here": "Ti"}, {"series": "on hydroxylated monoclinic HfO₂(-111), with 2.3 terminal OH and 2.3 bridging OH per nm²: first TiL₄ binds at O–H and loses L as HL; and in this step H₂O replaces the grafted group's L with OH, releasing HL", "what_changes": "the ligand L", "here": "Cl"}], "method": {"slab": "The slab was cut from the bulk crystal, with 3 trilayers, of which the lowest is held. Water was split on it, at places that were sought with the learned potential PET-MAD and ranked in r²SCAN+rVV10. Its back has the same ending, which is held too. The cell has r²SCAN+rVV10's own lattice constants. A terminal OH can lean over to bridge two Hf at almost no change of energy, so an adsorbate can move it. On the like face of ZrO₂ every OH is bridging. For this record DFT relaxed all but the 45 held atoms of the slab's 129 (Hf₃₆TiH₁₁O₇₈Cl₃), in a periodic cell of 11.87 by 12.09 Å at 114° (1.31 nm²) that is 27.5 Å high. Any DFT that went into making the slab beforehand, as for its lattice constants, was done in our DFT code, another plane-wave PAW code.", "dft": "Plane-wave PAW DFT in VASP 6.6.1, with a cutoff of 500 eV, the Γ point alone, Gaussian smearing of 0.01 eV and a dipole correction. Each gas is one molecule in a box, at the same cutoff. The PAW datasets are VASP's Cl_h, H_GW, Hf_sv_GW, O_GW_new and Ti_sv_GW, whose projectors are applied in real space on slabs. Structures were converged on r²SCAN+rVV10's own forces, to 0.03 eV/Å unless a doubt says otherwise, by our optimiser, in which a learned potential only chooses the next point. Each energy is then a single point from a fresh start, with its total moment held at a whole number. Where a closed shell on a slab had orbitals that polarise easily, or a narrow gap, a start with opposed moments was tried too, and a triplet if that won, if the gap was narrow or, in r²SCAN+rVV10, if one atom had filled and empty levels close together. A molecule with a small gap was tried at other total moments. Other methods began from r²SCAN+rVV10's moments, and on a slab kept an open shell's total. The lowest state is given, and that search can miss a lower one. The values in HSE06-D3(BJ), rev-vdW-DF2 and RPBE are such single points on r²SCAN+rVV10's structures, and not those methods' own minima or saddles. RPBE has no dispersion term, so can put a state that dispersion binds, as it does a large adsorbed molecule, far too high. Short launches in RPBE start each run, seed its spins, and print the charges of r²SCAN+rVV10's orbitals, which they then hold still. Their energies and forces, of which VASP can warn, aren't used.", "search": "Paths were searched with the potential PET-MAD (PET-MAD-S 1.6, learned from r²SCAN without spin), with D3(BJ) added. From 7 choices of reacting atoms it relaxed 202 poses with the bonds half made, tried to climb from 32 of them to saddles, and drove the bonds from 20 other starts, and found 7 paths, repeats included. The choices were of these sorts: at the grafted Ti, with the molecule's hydrogen going straight to the Cl; at the grafted Ti, with the molecule's proton passed on by an OH bonded to one Hf; at the grafted Ti, with the molecule's proton passed on by an OH bonded to two Hf. A second learned potential made 150 further searches for saddles and relaxed 200 poses of the adsorbed gas. 4 of the lowest paths were then tried in DFT. The record gives one that runs downhill from the gas if there is one, and otherwise the lowest, preferring those without side reactions. Each saddle has a negative curvature in DFT, and was followed down on both sides. A lower path, or another reaction altogether, may exist. Any barrier between the gas and the path's start wasn't searched for in DFT.", "zero_point_terms": "They are harmonic, from the vibrations of 9 atoms at and around the reacting bonds, with all the others held. Each is for r²SCAN+rVV10's own states, and needn't suit a method whose value is between others. DFT's are from central differences of 0.03 Å, which soften the turning of an X–H, so that a free H₂'s or HF's reads up to about 200i cm⁻¹. "}, "known_errors": ["This sort of step missed our check against measurements. Against 4 measured apparent activation energies, of silanes with silica's OH and of water with Al–CH₃, with zero-point terms added, r²SCAN+rVV10 was off by 0.27 eV on average (31% of their mean size), and too low in 2. On the same structures the error was 0.26 eV (30%) in HSE06-D3(BJ), 0.28 eV (33%) in rev-vdW-DF2, 0.48 eV (56%) in RPBE. Of 5 differences over 0.3 eV between those cases, r²SCAN+rVV10 had the right sign in 3, and was off by 0.45 eV (55%) on average. One reference was measured in supercritical CO₂, and one is our slope through two measured rates. No barrier of a metal precursor, or on a nitride, was checked. As a rough test of energies, one molecule's ligand exchanges in r²SCAN+rVV10 released this share of a whole cycle's measured heat, which includes the film's condensation: 72% for Al₂O₃. These checks, and any counts of repeated searches, are from calculations in our DFT code, another code. On our DFT code's structures for 81 cases, VASP's barriers and energies differed from that code's by a mean 0.016 eV in r²SCAN+rVV10 (1.4% of their mean size), by 0.009 eV or less in HSE06-D3(BJ) and RPBE (under 1%), and by 0.031 eV in rev-vdW-DF2 (3%). In the 38 quickest of 64 cases that were repeated whole, r²SCAN+rVV10's values differed by a median 0.013 eV (1%). But three of those searches ended with another path or site, and had values up to fourfold, or 1.5 eV, apart.", "In 97 random steps of this kind, searched with one potential, a second search with twice the tries found a path more than 0.1 eV lower, or one with no barrier, in 16, where barriers averaged 0.9 eV. Three slower ones hadn't ended, and neither search can find a mechanism that wasn't among its routes.", "In our DFT code, a finer k-mesh moved barriers and reaction energies by under 0.01 eV on average (under 1%), and by 0.17 eV at most.", "Energies are electronic ones, extrapolated to no smearing, with no zero-point, thermal or entropy terms and no spin–orbit coupling. They hold for this slab and coverage, and the slab's size wasn't varied for this case."], "doubts": ["Some of these results are doubtful; see the notes after them."], "reacting_bonds": {"site_and_mechanism": "at the grafted Ti, with the molecule's hydrogen going straight to the Cl", "bonds_to_form": ["H131–Cl127", "Ti126–O130"], "bonds_to_break": ["O130–H131"], "bonds_free_to_break_or_stay": ["Ti126–Cl127"]}, "outcome": "One saddle was found on the path. After that the atoms had to be dragged into the product's bonding, and fell out of it when they were let go, so the path's end is no minimum. The path's end lies 0.32 eV above the saddle, so the whole step needs more than its barrier. The path's largest rise is from the adsorbed complex to the products apart.", "values": [{"quantity": "barrier, for a part of the step", "definition": "The energy of the saddle less that of the adsorbed complex. The path itself starts 1.13 eV above the latter, and no barrier between those two was calculated.", "eV": {"r²SCAN+rVV10": 1.39, "HSE06-D3(BJ)": 1.33, "rev-vdW-DF2": 1.28, "RPBE": 1.13}, "agreement": "The slab's 3 methods with dispersion span 0.11 eV, or 8% of r²SCAN+rVV10's value.", "zero_point_term_to_add_eV": {"r²SCAN+rVV10": -0.05}}, {"quantity": "saddle's energy from the gas, for a part of the step", "definition": "The energy of the saddle less that of the reactants apart. It's negative where the saddle lies below the gas's level.", "eV": {"r²SCAN+rVV10": -0.13, "HSE06-D3(BJ)": -0.09, "rev-vdW-DF2": -0.04, "RPBE": 0.34}, "agreement": "The slab's 3 methods with dispersion agree on the sign, and span 0.09 eV, or 69% of r²SCAN+rVV10's value. RPBE, without dispersion, has the opposite sign to r²SCAN+rVV10.", "zero_point_term_to_add_eV": {"r²SCAN+rVV10": 0.06}}, {"quantity": "largest rise", "definition": "Each method's own largest rise from one state to a later one, between the reactants and the products, among the states that it calculated. In r²SCAN+rVV10 it's from the adsorbed complex to the products apart.", "eV": {"r²SCAN+rVV10": 1.79, "HSE06-D3(BJ)": 1.77, "rev-vdW-DF2": 1.57, "RPBE": 1.13}, "agreement": "The slab's 3 methods with dispersion span 0.22 eV, or 12% of r²SCAN+rVV10's value.", "zero_point_term_to_add_eV": {"r²SCAN+rVV10": -0.19}}, {"quantity": "adsorption energy", "definition": "The energy of the adsorbed complex less that of the reactants apart. It's negative where the gas binds, before it reacts. Only places near the reacting sites were searched.", "eV": {"r²SCAN+rVV10": -1.52, "HSE06-D3(BJ)": -1.42, "rev-vdW-DF2": -1.32, "RPBE": -0.79}, "agreement": "The slab's 3 methods with dispersion agree on the sign, and span 0.20 eV, or 13% of r²SCAN+rVV10's value. RPBE, without dispersion, has the same sign as r²SCAN+rVV10.", "zero_point_term_to_add_eV": {"r²SCAN+rVV10": 0.11}}, {"quantity": "reaction energy", "definition": "The energy of the products apart less that of the reactants apart. It's negative where the step releases energy. The surface after was relaxed from this path's end, and may not be in its lowest form.", "eV": {"r²SCAN+rVV10": 0.28, "HSE06-D3(BJ)": 0.36, "rev-vdW-DF2": 0.25, "RPBE": 0.25}, "agreement": "The slab's 3 methods with dispersion agree on the sign, and span 0.11 eV, or 39% of r²SCAN+rVV10's value. RPBE, without dispersion, has the same sign as r²SCAN+rVV10.", "zero_point_term_to_add_eV": {"r²SCAN+rVV10": -0.08}}, {"quantity": "reaction energy to the lowest product found", "definition": "The same equation's energy, to the lowest product of a separate search over sites and conformers, which a learned potential proposed and DFT relaxed. No path to that product was calculated. This case's series take this value. Its route or site, before it relaxed: at the grafted Ti, with the molecule's proton passed on by an OH bonded to two Hf. In it Hf107 is bonded to O96, O83, O85, O130, O116, O114 and O109; O116 is bonded to H131, Hf91 and Hf107; Ti126 is bonded to O121, O130, O109, Cl127 and Cl128; O130 is bonded to H132, Ti126 and Hf107; H131 is bonded to O116.", "eV": {"r²SCAN+rVV10": -0.3, "HSE06-D3(BJ)": -0.2, "rev-vdW-DF2": -0.24, "RPBE": -0.24}, "agreement": "The slab's 3 methods with dispersion agree on the sign, and span 0.10 eV, or 33% of r²SCAN+rVV10's value. RPBE, without dispersion, has the same sign as r²SCAN+rVV10."}], "notes": ["Where two minima follow each other on the path, the saddle between them wasn't located. They can differ in conformation or in bonding.", "No rate is given, since the barrier or the vibrations that were calculated don't support one.", "HSE06-D3(BJ)'s exact exchange is on VASP's coarser grid (PRECFOCK = Fast). "], "states": {"about": "All of these are r²SCAN+rVV10's, unless a key names another method. An atom's number is its place in the cell, and a bonded neighbour is any atom within about 1.3 times the sum of the covalent radii, which at a saddle can be a mere contact. Energies count from the surface before the step, with any arriving gas far away. An imaginary wavenumber is from DFT's curvature along a direction that the optimiser's model gave, so its size is roughly a lower limit. Stiff vibrations are the harmonic ones above 1300 cm⁻¹, of the atoms around the reacting bonds alone. A slab's gap and edges are those of the whole thin slab at its k-points, surface states and underside included, so they aren't the material's own. Where a molecule has no bound empty level, its LUMO is a state of its box. The dipole is the whole cell's, and is positive where its positive end is on top. Bader's charges are from VASP's smooth valence density, in basins that critic2 found, and in tests lay up to 0.23 e from those of our DFT code (about 6% of Si's, and 10% of H's). ", "in_order": [{"state": "the surface before the step", "is": "a minimum", "lengths_Å": {"Ti126–Cl127": 2.24}, "bonded_neighbours_Å": {"Ti126": "O121 1.73, O109 2.03, Cl127 2.24, Cl128 2.33, Cl129 2.33", "Cl127": "Ti126 2.24"}, "bader_charges_e": {"Ti126": 2.12, "Cl127": -0.57}, "gap_eV": {"r²SCAN+rVV10": 3.4, "HSE06-D3(BJ)": 4.67}, "band_edges_from_the_vacuum_eV": {"r²SCAN+rVV10": {"highest_filled": -7.77, "lowest_empty": -4.37}, "HSE06-D3(BJ)": {"highest_filled": -8.53, "lowest_empty": -3.86}}, "dipole_e_Å": -0.53}, {"state": "the arriving gas", "is": "a molecule of H₂O", "lengths_Å": {"O130–H131": 0.96}, "stiff_vibrations_per_cm": [1629, 3778, 3882], "bonded_neighbours_Å": {"O130": "H131 0.96, H132 0.96", "H131": "O130 0.96"}, "bader_charges_e": {"O130": -1.25, "H131": 0.62}, "homo_lumo_gap_eV": {"r²SCAN+rVV10": 7.19, "HSE06-D3(BJ)": 7.95}}, {"state": "the adsorbed complex", "is": "a minimum off the path, the lowest that was found with the gas whole, which may lie at another site", "energy_eV": -1.52, "lengths_Å": {"O130–H131": 1.03, "O130–Hf108": 2.22, "H131–O123": 1.55}, "stiff_vibrations_per_cm": [1647, 2566, 3758], "bonded_neighbours_Å": {"Hf108": "O95 2.07, O82 2.08, O87 2.13, O115 2.16, O110 2.18, O130 2.22, O113 2.24", "O123": "H125 0.97, Hf99 2.06", "O130": "H132 0.97, H131 1.03, Hf108 2.22", "H131": "O130 1.03"}, "bader_charges_e": {"Hf108": 2.7, "O123": -1.29, "O130": -1.33, "H131": 0.7, "sum over the atoms from the gas": 0.03}, "gap_eV": {"r²SCAN+rVV10": 3.3, "HSE06-D3(BJ)": 4.58}, "dipole_e_Å": -0.42, "other_bonds_since_the_reactants": "Hf108–O130 formed"}, {"state": "the path's start", "is": "a minimum", "energy_eV": -0.38, "lengths_Å": {"H131–Cl127": 2.37, "Ti126–O130": 2.18, "O130–H131": 0.97, "Ti126–Cl127": 2.44}}, {"state": "the saddle", "is": "a saddle", "energy_eV": -0.13, "lengths_Å": {"H131–Cl127": 1.85, "Ti126–O130": 2.08, "O130–H131": 1.03, "Ti126–Cl127": 3.22}, "angles_deg": {"O130–H131–Cl127": 155, "Ti126–Cl127–H131": 49, "H131–O130–Ti126": 97, "Cl127–Ti126–O130": 60}, "stiff_vibrations_per_cm": [1524, 2557, 3792], "bonded_neighbours_Å": {"Ti126": "O121 1.70, O109 1.92, O130 2.08, Cl129 2.33, Cl128 2.36", "Cl127": "none", "O130": "H132 0.96, H131 1.03, Ti126 2.08", "H131": "O130 1.03"}, "bader_charges_e": {"Ti126": 2.17, "Cl127": -0.73, "O130": -1.32, "H131": 0.66}, "gap_eV": {"r²SCAN+rVV10": 2.33, "HSE06-D3(BJ)": 3.51}, "dipole_e_Å": -0.23}, {"state": "intermediate 1", "is": "a minimum", "energy_eV": -0.23, "lengths_Å": {"H131–Cl127": 1.71, "Ti126–O130": 2.02, "O130–H131": 1.09, "Ti126–Cl127": 3.92}}, {"state": "the path's end", "is": "no minimum, but the point to which the atoms were dragged", "energy_eV": 0.2, "lengths_Å": {"H131–Cl127": 1.28, "Ti126–O130": 1.8, "O130–H131": 3.25, "Ti126–Cl127": 5.15}}, {"state": "the surface after the step", "is": "a minimum", "lengths_Å": {"Ti126–O130": 1.8}, "stiff_vibrations_per_cm": [3845], "bonded_neighbours_Å": {"Ti126": "O121 1.74, O130 1.80, O109 2.06, Cl129 2.34, Cl128 2.35", "O130": "H132 0.96, Ti126 1.80"}, "bader_charges_e": {"Ti126": 2.18, "O130": -1.17}, "gap_eV": {"r²SCAN+rVV10": 3.96, "HSE06-D3(BJ)": 5.24}, "band_edges_from_the_vacuum_eV": {"r²SCAN+rVV10": {"highest_filled": -7.09, "lowest_empty": -3.14}, "HSE06-D3(BJ)": {"highest_filled": -7.85, "lowest_empty": -2.61}}, "dipole_e_Å": -0.04}, {"state": "the leaving gas", "is": "a molecule of HCl", "lengths_Å": {"H131–Cl127": 1.28}, "stiff_vibrations_per_cm": [2972], "bonded_neighbours_Å": {"Cl127": "H131 1.28", "H131": "Cl127 1.28"}, "bader_charges_e": {"Cl127": -0.29, "H131": 0.29}, "homo_lumo_gap_eV": {"r²SCAN+rVV10": 7.8, "HSE06-D3(BJ)": 8.31}}]}, "structures": {"about": "Positions in Å of the reacting groups and the atoms that hold them, with the vacuum along +z. The slab is periodic in its plane, so two bonded atoms may be printed a cell apart. The minima and saddles are r²SCAN+rVV10's.", "the path's start": "O109 -1.64 8.86 15.63; O121 -3.73 9.45 16.82; Ti126 -2.27 8.83 17.48; Cl127 -3.66 7.13 18.54; Cl128 -0.61 7.01 17.54; Cl129 -1.15 10.94 17.74; O130 -1.89 9.01 19.62; H131 -2.11 8.15 20.01; H132 -0.99 9.24 19.86", "the saddle": "O109 -1.59 8.91 15.59; O121 -3.78 9.14 16.82; Ti126 -2.21 8.85 17.41; Cl127 -4.10 6.64 18.79; Cl128 -0.86 6.91 17.57; Cl129 -1.23 10.93 17.75; O130 -2.46 8.82 19.48; H131 -3.10 8.01 19.52; H132 -1.72 8.67 20.08", "the surface after the step": "O109 -1.57 8.93 15.56; O121 -3.79 8.80 16.80; Ti126 -2.20 8.82 17.51; Cl128 -0.90 6.86 17.56; Cl129 -1.30 10.98 17.71; O130 -2.53 8.66 19.28; H132 -2.01 8.48 20.06"}, "notes_on_the_results": {"doubts": ["The path's start lies 1.13 eV above the adsorbed complex. No path up to it was converged, so a higher saddle may lie there. Or a much easier way may start from that complex.", "In the adsorbed complex, from which the barrier counts, the gas is bonded to Hf108 and not to the reacting site. It binds there by 1.52 eV in r²SCAN+rVV10, so much of that value may be its release, and not the reaction's own barrier.", "This path's product lies 0.6 eV above the lowest that was found in r²SCAN+rVV10, so the rise to it is this path's alone, and the step's may be far lower."]}, "run_times": ["search for the lowest product with the learned potential PET-MAD and D3(BJ), 2 runs (131 to 132 atoms): 319 to 524 s each on 16 vCPUs (AMD EPYC, Intel Xeon).", "first guesses at the step's saddles with the learned potential PET-MAD and D3(BJ), 2 runs (131 to 132 atoms): 545 to 835 s each on 16 vCPUs (AMD EPYC).", "relaxations with a learned potential, and not DFT, 3 runs (129 to 132 atoms): 30 to 37 s each on one shared H100.", "checks of the proposed structures with the learned potential PET-MAD and D3(BJ), 3 runs (131 to 132 atoms): 40 to 481 s each on 8 vCPUs (AMD EPYC, Intel Xeon).", "r²SCAN+rVV10 relaxation in VASP, with the learned potential PET-MAD choosing the steps (126 atoms): 1,140 s on 16 vCPUs (Intel Xeon).", "r²SCAN+rVV10 single point in VASP, after a rough start in RPBE, 19 runs (126 to 132 atoms): 382 to 1,959 s each on 32 vCPUs (AMD EPYC, Intel Xeon).", "r²SCAN+rVV10 relaxation of a molecule in VASP, with the learned potential PET-MAD choosing the steps, 3 runs (2 to 5 atoms): 88 to 191 s each on 8 vCPUs (AMD EPYC, Intel Xeon).", "r²SCAN+rVV10 single point of a molecule in VASP, after a rough start in RPBE, 3 runs (2 to 5 atoms): 86 to 210 s each on 8 vCPUs (AMD EPYC, Intel Xeon).", "r²SCAN+rVV10 relaxation in VASP, with the learned potential PET-MAD choosing the steps, 14 runs (129 to 132 atoms): 538 to 1,290 s each on 32 vCPUs (AMD EPYC, Intel Xeon).", "relaxations with the learned potential PET-MAD and D3(BJ), 2 runs (129 to 130 atoms): 82 to 169 s each on 16 vCPUs (AMD EPYC, Intel Xeon).", "search for the step's paths with the learned potential PET-MAD and D3(BJ) (132 atoms): 10,987 s on 16 vCPUs (AMD EPYC).", "searches for saddles and their ends with a learned potential, and not DFT, 3 runs (132 atoms): 25 to 601 s each on one shared H100.", "turning groups about their bonds, with no energies: 2 s on 4 vCPUs (Intel Xeon).", "r²SCAN+rVV10 search for saddles and their ends in VASP, with the learned potential PET-MAD choosing the steps (132 atoms): 15,551 s on 32 vCPUs (AMD EPYC).", "rev-vdW-DF2 single point in VASP, after a rough start in RPBE, 5 runs (129 to 132 atoms): 608 to 1,489 s each on 16 vCPUs (AMD EPYC, Intel Xeon).", "RPBE single point in VASP, after a rough start in RPBE, 5 runs (129 to 132 atoms): 319 to 1,110 s each on 16 vCPUs (AMD EPYC, Intel Xeon).", "HSE06-D3(BJ) single point in VASP, after a rough start in RPBE, 5 runs (129 to 132 atoms): 1,756 to 27,440 s each on 32 vCPUs (AMD EPYC, Intel Xeon).", "rev-vdW-DF2 single point of a molecule in VASP, after a rough start in RPBE, 2 runs (2 to 3 atoms): 31 to 32 s each on 8 vCPUs (AMD EPYC).", "RPBE single point of a molecule in VASP, after a rough start in RPBE, 2 runs (2 to 3 atoms): 16 to 17 s each on 8 vCPUs (AMD EPYC).", "HSE06-D3(BJ) single point of a molecule in VASP, after a rough start in RPBE, 2 runs (2 to 3 atoms): 24 to 25 s each on 8 vCPUs (AMD EPYC).", "r²SCAN+rVV10 force constants by finite differences in VASP, 4 runs (129 to 132 atoms): 3,688 to 7,976 s each on 32 vCPUs (AMD EPYC, Intel Xeon).", "r²SCAN+rVV10 force constants by finite differences in VASP, 2 runs (2 to 3 atoms): 278 to 363 s each on 8 vCPUs (AMD EPYC)."]}